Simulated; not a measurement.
{"film": "amorphous SiOCN with 11% H", "guest": "Ti", "charge": "0", "method": "Plane-wave PAW DFT in our DFT code, at Γ, in fixed periodic cells with one added atom of the guest. Many starts were proposed by a learned potential, and r²SCAN found every structure here, with a cutoff of 330 eV, coarse grids and a held total spin. Energies are single points at those structures, with a free spin and the program's search for lower electronic states, in r²SCAN, r²SCAN+rVV10 and PBEsol at 570 eV, and in HSE06 and DD-PBE0 at 510 eV. (The cutoffs are smooth, and the program's warnings quote their upper ends, 10% higher.) Another method may prefer another site, spin or path than r²SCAN's. DD-PBE0 is PBE0 with 1/ε∞ of exact exchange, here 0.36. A full shell with a wide gap was tested for a magnetic state only in r²SCAN. There is no spin–orbit coupling, and no thermal or zero-point term. A cell's highest filled and lowest empty Kohn–Sham levels are given where they lie at the guest, shifted for its images, which can put them outside the gap.", "cells": "The film is modelled by 5 periodic cells, with no surface, which were chosen from 12 for a low energy and a wide gap. Each was built from chosen groups, with no dangling bond, by Wooten, Winer and Weaire's bond switching on our own rough springs, at a chosen 2.25 g/cm³, so its chemistry is assumed, and a deposited film has more defects. The learned potential PET-MAD-S 1.6 then relaxed each, with or without a brief anneal, and kept whichever of 40 or more local disturbances lowered it, and r²SCAN+rVV10 relaxed it to zero stress. This record uses 3 of them.", "check_against_measurements": "This film and charge haven't been checked. In the method's main check, which it missed, singly charged ions' barriers in SiO₂ and As₂Se₃ were about a quarter too low. Six looser comparisons were from 56% too low to 31% too high, and four disputed or doubtful measurements were missed by factors of 2 to 9.", "known_errors": "Cells' barriers scatter by a median 21% of their mean. A missed chain leaves a barrier too high, and a missed site too low. Searched twice as hard from another seed, 11 barriers under 2.8 eV moved by a mean of 7% (37% at worst). Higher ones are usually too high: 11 moved by a mean of 12% (39% at worst), mostly downwards. The RPA, at r²SCAN's structures, differed from 113 full shells' barriers by a mean of 4%, and VASP's r²SCAN from 14 barriers by 1%. In cells four times as large, 9 barriers at charge +1 moved by a mean of 1.4%, and 3 other saddles weren't found again. Real films have rarer and deeper traps, and other defects, than a few small cells do.", "film_alone": {"atoms_in_a_cell": {"Si": 40, "O": 40, "N": 18, "C": 10, "H": 14}, "density_g_per_cm3": 2.35, "r²SCAN_permittivity_at_Γ_as_a_median_of_three_cells": {"static": 4.79, "optical": 2.75}, "gap_at_Γ_eV": {"r²SCAN": 4.75, "r²SCAN+rVV10": 4.66, "PBEsol": 4.15, "HSE06": 5.63, "DD-PBE0": 7.36}}, "definitions": "A cell's barrier is the highest top on the lowest chain of hops found that takes the guest from its lowest site to a site at least 10 Å away, and counts from the lowest site. The search, in r²SCAN, pulled the guest from the low sites in many directions, ran elastic bands between some of them, converged the saddles that mattered, and relaxed to both sides of each. The other methods were run only at the first site and r²SCAN's one or two highest tops, so they can miss their own highest. It's that atom's own barrier, with no field and no other defect. The charge is the whole cell's, and the barrier has no correction for its images. The film's strain energy is that of its atoms as they stand, with the guest taken away, over the untouched film. Its lasting change compares the last site with the first, each emptied and relaxed. Two of the film's atoms count as bonded up to 0.33 Å over their covalent radii's sum, unless both are Si, Ge, B or P and they share two or more N, O or C neighbours. A bond is listed as broken or made only if their distance also changes by over 0.5 Å, and a metal's contacts with metals, Si or Ge aren't listed.", "this_charge's_mean_energy_over_the_stablest_at_mid-gap_eV": {"r²SCAN": 0.0, "HSE06": 0.07}, "mean_barrier_eV": {"r²SCAN": 3.34, "r²SCAN+rVV10": 3.31, "PBEsol": 3.13, "HSE06": 3.28, "DD-PBE0": 3.28}, "methods_spread_percent_of_r²SCAN's": 6, "methods_agree_on_the_cells'_order": true, "rates": {"about": "log₁₀ of the rate a second of such a move, from each method's mean barrier, with an assumed prefactor of 10¹³ a second, no field, and the film and the charge unchanged. An error of 0.2 eV is 1.5 powers of ten at 400 °C.", "100 °C": {"r²SCAN": -32.1, "r²SCAN+rVV10": -31.7, "PBEsol": -29.3, "HSE06": -31.3, "DD-PBE0": -31.3, "r²SCAN's_slowest_and_fastest_cells": [-45.9, -18.3]}, "400 °C": {"r²SCAN": -12.0, "r²SCAN+rVV10": -11.8, "PBEsol": -10.4, "HSE06": -11.6, "DD-PBE0": -11.6, "r²SCAN's_slowest_and_fastest_cells": [-19.6, -4.3]}}, "by_cell": {"cell 1": {"search": "9 paths that a learned potential proposed, 242 pulls (26 of them drawing together atoms of the film that had lost a bond) and 7 bands met 174 sites and 32 converged saddles, in 11,173 force calls, of which the last 3,816 gained little or nothing.", "barrier_eV": {"r²SCAN": 2.32, "r²SCAN+rVV10": 2.3, "PBEsol": 2.24, "HSE06": 2.28, "DD-PBE0": 2.25}, "r²SCAN": {"lowest_site": {"film's_bonds_changed": {"broken": {"N–H": 2}, "made": {"H–H": 1}}, "neighbours_Å": "H 2.09, O 2.09, N 2.09, H 2.10, N 2.13, O 2.70", "guest's_Bader_charge_e": 1.52, "cell's_moment_μB": 2.0, "guest's_Hirshfeld_moment_μB": 1.64, "highest_filled_level": {"over_the_film's_valence_edge_eV": 2.65, "share_on_the_guest": 0.78}, "lowest_empty_level": {"over_the_film's_valence_edge_eV": 4.03, "share_on_the_guest": 0.79}, "film's_strain_energy_eV": 6.07, "atoms_within_3.6_Å_of_the_guest_xyz": "H -0.08 -0.04 -2.08; O -2.00 0.51 -0.30; N 0.74 1.94 -0.28; H 0.19 -0.75 -1.95; N 0.38 0.52 2.03; H 1.60 -1.98 0.48; Si 1.18 1.92 1.41; O -1.88 -1.93 -0.18; Si -2.94 -0.76 -0.67; Si -2.56 2.08 -0.19; Si -0.13 3.18 -1.03; H 0.58 -3.37 0.15; Si -0.58 0.20 3.40; O -1.69 2.69 -1.40; C 1.63 -3.06 0.28"}, "highest_top": {"distance_from_the_lowest_site_Å": 9.8, "film's_bonds_changed_since_then": {"broken": {"H–H": 1}, "made": {"N–H": 1}}, "neighbours_Å": "H 1.75, O 2.19, O 2.22, O 2.35, O 2.61", "guest's_Bader_charge_e": 1.42, "cell's_moment_μB": 2.0, "guest's_Hirshfeld_moment_μB": 1.75, "highest_filled_level": {"over_the_film's_valence_edge_eV": 2.56, "share_on_the_guest": 0.8}, "lowest_empty_level": {"over_the_film's_valence_edge_eV": 4.16, "share_on_the_guest": 0.77}, "film's_strain_energy_eV": 6.53, "atoms_within_3.6_Å_of_the_guest_xyz": "H -0.09 -1.70 0.39; O -0.16 -0.78 -2.04; O -0.31 1.83 1.21; O 1.22 -0.01 2.01; O -0.12 1.63 -2.03; Si 1.31 1.61 1.65; Si -1.09 0.47 -2.61; N -2.45 0.52 -1.51; H 2.80 0.98 0.04; N 2.33 1.85 0.30; Si -0.90 -2.26 -1.96; O -2.19 -2.13 -1.00; Si 1.96 -1.47 2.46; O 2.81 -1.75 1.11; Si -0.98 3.31 0.90"}, "hops": [{"top_eV": 1.36, "neighbours_at_the_top_Å": "H 1.75, N 2.13, O 2.85", "next_site_eV": 0.55, "neighbours_there_Å": "H 1.77, N 2.07, O 2.43, N 2.43", "guest_moves_Å": 2.4, "film's_largest_move_Å": 3.3, "lesser_sites_passed": 4}, {"top_eV": 1.56, "top_is": "the highest point of a pull or a band, as no saddle converged", "neighbours_at_the_top_Å": "H 1.80, O 2.25, O 2.28, O 2.41, Si 2.55, N 2.74, O 2.80", "next_site_eV": 1.2, "neighbours_there_Å": "H 1.77, O 2.22, O 2.23, O 2.28, O 2.51", "guest_moves_Å": 3.5, "film's_largest_move_Å": 3.4}, {"top_eV": 1.64, "neighbours_at_the_top_Å": "H 1.75, O 2.19, O 2.39, O 2.56, O 2.63", "next_site_eV": 1.31, "neighbours_there_Å": "H 1.79, O 2.23, O 2.25, O 2.43, O 2.43", "guest_moves_Å": 3.2, "film's_largest_move_Å": 1.9, "lesser_sites_passed": 1}, {"top_eV": 1.95, "neighbours_at_the_top_Å": "H 1.76, N 2.15, O 2.19, O 2.59", "next_site_eV": 1.68, "neighbours_there_Å": "H 1.80, O 2.26, O 2.29, N 2.43, H 2.44, O 2.46, O 2.79", "guest_moves_Å": 3.6, "film's_largest_move_Å": 2.6, "lesser_sites_passed": 2}, {"top_eV": 2.03, "top_is": "the highest point of a pull or a band, as no saddle converged", "neighbours_at_the_top_Å": "H 1.77, O 2.13, N 2.36, O 2.84", "next_site_eV": 1.74, "neighbours_there_Å": "H 1.76, O 2.12, N 2.38, O 2.46, O 2.56, O 2.74", "guest_moves_Å": 2.2, "film's_largest_move_Å": 1.0}, {"top_eV": 2.32, "neighbours_at_the_top_Å": "H 1.75, O 2.19, O 2.22, O 2.35, O 2.61", "next_site_eV": 0.97, "neighbours_there_Å": "H 1.90, O 2.11, N 2.14, N 2.35, O 2.44", "guest_moves_Å": 3.3, "film's_largest_move_Å": 3.3}], "film's_bonds_changed_at_the_end": {"broken": {"H–H": 1}, "made": {"Si–H": 1, "N–H": 1}}, "lasting_change_in_the_film_eV": -3.75}}, "cell 2": {"search": "6 paths that a learned potential proposed, 341 pulls (107 of them drawing together atoms of the film that had lost a bond) and 8 bands met 185 sites and 44 converged saddles, in 14,572 force calls, of which the last 7,548 gained little or nothing.", "barrier_eV": {"r²SCAN": 3.34, "r²SCAN+rVV10": 3.29, "PBEsol": 3.03, "HSE06": 3.31, "DD-PBE0": 3.31}, "r²SCAN": {"lowest_site": {"film's_bonds_changed": {"broken": {"N–H": 2}}, "neighbours_Å": "H 1.69, H 1.70, N 1.97, N 2.02, O 2.27, O 2.64", "guest's_Bader_charge_e": 1.97, "cell's_moment_μB": 0, "lowest_empty_level": {"over_the_film's_valence_edge_eV": 2.99, "share_on_the_guest": 0.74}, "film's_strain_energy_eV": 10.11, "atoms_within_3.6_Å_of_the_guest_xyz": "H 0.49 0.84 -1.39; H -1.44 0.78 -0.45; N -0.17 -1.69 -1.00; N 1.40 0.78 1.22; O 0.94 -1.70 1.18; O -0.94 1.13 2.20; Si 1.94 -0.67 1.95; Si 0.55 -2.85 0.08; Si 0.55 1.84 2.27; Si -1.09 -1.91 -2.41; H 1.92 1.45 -2.31"}, "highest_top": {"distance_from_the_lowest_site_Å": 7.2, "film's_bonds_changed_since_then": {"broken": {"C–H": 1}, "made": {"N–H": 2}}, "neighbours_Å": "H 1.75, H 1.77, C 1.79, O 2.13, O 2.24", "guest's_Bader_charge_e": 1.59, "cell's_moment_μB": 0, "highest_filled_level": {"over_the_film's_valence_edge_eV": 1.55, "share_on_the_guest": 0.39}, "lowest_empty_level": {"over_the_film's_valence_edge_eV": 3.71, "share_on_the_guest": 0.62}, "film's_strain_energy_eV": 7.19, "atoms_within_3.6_Å_of_the_guest_xyz": "H 1.06 0.07 1.39; H -1.04 1.30 0.61; C -0.11 1.71 -0.52; O -1.21 -0.94 -1.48; O 1.02 -1.81 -0.83; H 0.67 -1.66 1.53; Si 1.36 1.05 -1.87; O 2.61 0.72 -0.83; Si 0.06 -1.79 -2.22; C 0.45 -2.62 2.03; Si 0.14 3.35 0.14; Si -2.25 -0.05 -2.52; H -0.58 1.91 2.78; H -0.64 -2.70 2.08; C 1.00 -0.65 -3.26"}, "hops": [{"top_eV": 1.88, "neighbours_at_the_top_Å": "H 1.69, N 1.95, N 1.96, H 2.05, O 2.19, O 2.38", "next_site_eV": 0.0, "neighbours_there_Å": "H 1.69, H 1.70, N 1.97, N 2.01, O 2.27, O 2.68", "guest_moves_Å": 0.0, "film's_largest_move_Å": 1.8}, {"top_eV": 2.44, "neighbours_at_the_top_Å": "H 1.69, H 1.79, H 1.87, N 1.93, O 2.23, O 2.28", "next_site_eV": 1.06, "neighbours_there_Å": "H 1.74, H 1.74, N 2.08, N 2.13, H 2.44, N 2.48", "guest_moves_Å": 2.2, "film's_largest_move_Å": 3.4, "lesser_sites_passed": 2}, {"top_eV": 1.72, "neighbours_at_the_top_Å": "H 1.83, H 1.96, H 1.99, N 2.03, N 2.47, Si 2.73", "next_site_eV": 0.95, "neighbours_there_Å": "H 1.70, H 1.71, N 1.87, C 2.20", "guest_moves_Å": 1.1, "film's_largest_move_Å": 2.2, "lesser_sites_passed": 1}, {"top_eV": 3.29, "neighbours_at_the_top_Å": "H 1.86, H 1.87, N 2.09, O 2.24, O 2.35, Si 2.36, N 2.49", "next_site_eV": 0.64, "neighbours_there_Å": "H 1.73, N 2.03, C 2.11, O 2.22, Si 2.44, N 2.49, O 2.49", "guest_moves_Å": 3.2, "film's_largest_move_Å": 2.6, "lesser_sites_passed": 3}, {"top_eV": 3.34, "neighbours_at_the_top_Å": "H 1.75, H 1.77, C 1.79, O 2.13, O 2.24", "next_site_eV": 1.06, "neighbours_there_Å": "H 1.68, O 1.82, O 1.83, C 2.10", "guest_moves_Å": 4.8, "film's_largest_move_Å": 3.1, "lesser_sites_passed": 8}, {"top_eV": 2.52, "neighbours_at_the_top_Å": "O 1.85, O 1.93, Si 2.22, N 2.44", "next_site_eV": 1.61, "neighbours_there_Å": "O 1.84, O 1.86, N 1.93, Si 2.27, O 2.79, O 2.85", "guest_moves_Å": 1.9, "film's_largest_move_Å": 1.8, "lesser_sites_passed": 1}], "film's_bonds_changed_at_the_end": {"broken": {"Si–O": 2, "Si–N": 1}, "made": {"Si–Si": 1, "N–H": 2}}, "lasting_change_in_the_film_eV": 2.6}}, "cell 3": {"search": "11 paths that a learned potential proposed, 1092 pulls (451 of them drawing together atoms of the film that had lost a bond) and 37 bands met 437 sites and 92 converged saddles, in 50,517 force calls, of which the last 14,988 gained little or nothing.", "barrier_eV": {"r²SCAN": 4.36, "r²SCAN+rVV10": 4.33, "PBEsol": 4.13, "HSE06": 4.26, "DD-PBE0": 4.29}, "r²SCAN": {"lowest_site": {"film's_bonds_changed": {"broken": {"Si–O": 3, "Si–N": 1}, "made": {"Si–Si": 1, "Si–O": 1}}, "neighbours_Å": "O 1.83, O 1.83, N 1.83, Si 2.68", "guest's_Bader_charge_e": 2.02, "cell's_moment_μB": 0, "highest_filled_level": {"over_the_film's_valence_edge_eV": 0.86, "share_on_the_guest": 0.25}, "lowest_empty_level": {"over_the_film's_valence_edge_eV": 3.17, "share_on_the_guest": 0.68}, "film's_strain_energy_eV": 11.0, "atoms_within_3.6_Å_of_the_guest_xyz": "O -0.36 -1.49 -0.99; O 1.44 0.07 1.12; N 0.68 1.23 -1.18; Si -2.17 1.25 0.97; H -0.74 -0.02 2.67; Si 1.94 2.31 -0.67; Si 0.10 1.32 -2.81; C -1.70 0.50 2.67; Si 3.04 0.41 1.12; H -1.77 -0.35 -2.79; Si -0.13 -2.64 -2.15"}, "highest_top": {"distance_from_the_lowest_site_Å": 6.7, "film's_bonds_changed_since_then": {"broken": {"Si–Si": 1, "Si–O": 2}, "made": {"Si–O": 3, "Si–N": 1}}, "neighbours_Å": "H 1.86, O 1.92, O 2.25, Si 2.34, O 2.60, N 2.65", "guest's_Bader_charge_e": 1.35, "cell's_moment_μB": 0.0, "guest's_Hirshfeld_moment_μB": 0.03, "highest_filled_level": {"over_the_film's_valence_edge_eV": 2.88, "share_on_the_guest": 0.44}, "lowest_empty_level": {"over_the_film's_valence_edge_eV": 4.21, "share_on_the_guest": 0.49}, "film's_strain_energy_eV": 5.43, "atoms_within_3.6_Å_of_the_guest_xyz": "H -1.34 -0.67 1.10; O -0.15 -0.42 -1.87; O 0.40 0.82 2.06; Si -0.39 -2.29 0.20; C -0.61 -1.57 1.87; O 1.64 1.43 -1.42; N 2.10 -1.00 1.27; Si 0.81 -0.78 2.50; Si 2.35 -2.15 -0.02; N 2.75 -1.09 -1.34; O 1.06 -3.12 -0.12; Si 3.02 0.61 -1.20; O 1.68 2.73 0.91; Si -0.53 0.07 -3.33; Si 1.48 2.00 2.34; H -1.45 -1.92 2.47; H -2.31 2.70 0.25"}, "hops": [{"top_eV": 3.04, "neighbours_at_the_top_Å": "O 1.89, C 1.99, Si 2.37", "next_site_eV": 1.59, "neighbours_there_Å": "O 1.83, C 2.07, Si 2.63, Si 2.65, N 2.81", "guest_moves_Å": 2.4, "film's_largest_move_Å": 2.9, "lesser_sites_passed": 4}, {"top_eV": 2.77, "neighbours_at_the_top_Å": "O 1.84, N 2.22, O 2.38, Si 2.40, O 2.85", "next_site_eV": 0.49, "neighbours_there_Å": "O 1.77, O 1.81, O 1.84, O 1.98, O 2.78", "guest_moves_Å": 3.3, "film's_largest_move_Å": 3.4, "lesser_sites_passed": 9}, {"top_eV": 2.03, "top_is": "the highest point of a pull or a band, as no saddle converged", "neighbours_at_the_top_Å": "O 1.86, O 1.87, O 1.92, O 2.15", "next_site_eV": 0.78, "neighbours_there_Å": "O 1.81, O 1.86, O 1.90, O 2.40, Si 2.74", "guest_moves_Å": 0.7, "film's_largest_move_Å": 3.4, "lesser_sites_passed": 1}, {"top_eV": 3.29, "top_is": "the highest point of a pull or a band, as no saddle converged", "neighbours_at_the_top_Å": "O 1.83, O 1.85, Si 2.45, Si 2.62, O 2.64, O 2.85", "next_site_eV": 0.39, "neighbours_there_Å": "O 1.77, O 1.83, O 1.85, O 2.24, Si 2.53", "guest_moves_Å": 0.2, "film's_largest_move_Å": 2.6, "lesser_sites_passed": 3}, {"top_eV": 3.24, "neighbours_at_the_top_Å": "O 1.84, O 1.89, O 2.24, O 2.30, Si 2.82", "next_site_eV": 1.78, "neighbours_there_Å": "O 1.73, O 1.83, O 1.91, O 2.40, Si 3.02", "guest_moves_Å": 0.3, "film's_largest_move_Å": 2.9, "lesser_sites_passed": 3}, {"top_eV": 4.36, "neighbours_at_the_top_Å": "H 1.86, O 1.92, O 2.25, Si 2.34, O 2.60, N 2.65", "next_site_eV": 2.07, "neighbours_there_Å": "H 1.75, N 1.96, O 2.10, O 2.62", "guest_moves_Å": 5.3, "film's_largest_move_Å": 2.6, "lesser_sites_passed": 14}], "film's_bonds_changed_at_the_end": {"broken": {"Si–Si": 1, "Si–O": 1, "N–H": 1}, "made": {"Si–O": 3, "Si–N": 1}}, "lasting_change_in_the_film_eV": -7.59}}}, "doubts": ["Some of these results are doubtful; see the notes after them."], "notes_on_the_results": {"doubts": ["In cell 1 a clearly lower chain goes 9.5 Å, so the barrier depends much on the distance that is asked.", "In cell 2 the guest leaves the film damaged, so a lower way probably exists, which may be a collective one.", "At the highest top in cell 3, the state in r²SCAN+rVV10, HSE06 and DD-PBE0 has a moment of about 2 μB, but the structure was found with 0.", "In the single step over the highest top in cell 3, one of the film's atoms moves 1.8 Å, and the guest only 0.5 Å. That may be what frees the guest, or a lower chain may avoid it."]}, "run_times": ["further relaxations at one charge, in r²SCAN at the searches' cutoff, in our DFT code, 3 runs (123 atoms): 105 to 203 s each on one H100.", "a stretch of the search for hops, in r²SCAN at the searches' cutoff, in our DFT code, 7 runs (123 atoms): 490 to 3,675 s each on one H100.", "searches for saddles and their ends with a learned potential, and not DFT, 6 runs (123 atoms): 611 to 850 s each on one shared H100.", "saddles from proposed paths, in r²SCAN at the searches' cutoff, in our DFT code, 3 runs (123 atoms): 171 to 549 s each on one H100.", "single points in r²SCAN, with the search for lower states, in our DFT code, 12 runs (122 to 123 atoms): 43 to 1,259 s each on 8 vCPUs (AMD EPYC 9755).", "single points in r²SCAN, then r²SCAN+rVV10, then PBEsol, with the search for lower states, in our DFT code, 7 runs (123 atoms): 188 to 674 s each on 8 vCPUs (AMD EPYC 9755).", "single points in HSE06, then DD-PBE0, with the search for lower states, in our DFT code, 7 runs (123 atoms): 39 to 67 s each on one H100.", "relaxations of the film with the guest taken out, in r²SCAN at the searches' cutoff, in our DFT code, 3 runs (122 atoms): 272 to 644 s each on 4 vCPUs (AMD EPYC 9755).", "bands that could complete a lower chain, in r²SCAN at the searches' cutoff, in our DFT code, 2 runs (123 atoms): 34 to 101 s each on one H100."]}